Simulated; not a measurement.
{"material": "amorphous Hf₀.₅Sc₀.₅O₁.₂₇N₀.₃₂ on GaN", "family": "amorphous insulators on GaN and silicon carbide", "design": {"channel": "GaN", "host": "Sc", "guest": "Hf", "share": 0.5, "nitrogen": 0.2}, "what": "one periodic stack of amorphous Hf₀.₅Sc₀.₅O₁.₂₇N₀.₃₂ and GaN(0001), with two interfaces", "formula": "Ga120Hf21Sc21H18N135O60", "method": "Quenched from the melt with the learned potential PET-MAD, and partly relaxed in r²SCAN with the channel's inner planes held. The barriers use this stack's line-up, HSE06 edges for the channel, and dielectric-dependent PBE0 edges for the vibrating glass. The channel is two mirrored halves, whose backs are capped with hydrogen and face each other across a gap.", "check_against_measurements": {"summary": "Barriers for holes were compared with 18 photoemission values from three groups, mostly of simple oxides on GaN. A change of insulator within one group's values was 0.63 eV off, against 1.03 eV for predicting no change, but among the metal oxides alone it was hardly better than predicting no change. Barriers for electrons failed the same check (1.6 eV off, no better than no change), and oxynitrides, the interface's own dipole and the other properties are unchecked.", "properties": {"barrier for holes": {"bar": "missed, with an error in a change of 0.63 eV, where 0.5 was allowed and predicting no change gives 1.03", "least_change_taken_as_resolved": "0.65 eV"}}, "failed": {"barrier for electrons": "an error in a change of 1.63 eV, against a bar of 0.50 and 1.60 for predicting no change"}}, "known_limit": "Against 12 measured cases on GaN and SiC, ten of this method's conduction edges were within about 0.8 eV, as often high as low. MgO's was about 3 eV too low, and that of an oxide of Al and Ti 1.5 eV too high. So a change in the barrier for electrons between insulators was no better than predicting none.", "caveats": ["By our own rule, a cell is partly crystallised if its cations' strongest Bragg peak is over half a perfect crystal's. Glassy ones have 0.15 to 0.4 of it, and some lie between.", "The hybrid's gaps of these glasses can miss those of real films by about 2 eV either way. Silica's is 9.9 eV against a measured 8.9 (Afanas'ev and Stesmans, 2000), and MgO's barriers on GaN are 2.3 eV for holes and 0.1 for electrons, against a measured 1.2 and 2.8 (Supardan and colleagues, 2019)."], "against_photoemission": "This very pair wasn't compared. In the check's HfO₂ on GaN, the barrier for holes is 0.31 eV above the median of 2 series of measurements (whose values span 1.3 eV). Nitrogen moves the valence edge, and this design may miss by another amount.", "quench_ps": 13.8, "partly_crystallised": false, "strongest_bragg_peak_of_the_cations": 0.248, "barriers_ev": {"electrons": 1.11, "holes": 0.452}, "r2scan_gap_at_one_k_point_ev": 1.902, "largest_force_left_ev_angstrom": 0.061, "structure_from_learned_potential": {"lattice_angstrom": [[9.567, 5.524, 0.0], [-9.567, 5.524, 0.0], [0.0, 0.0, 44.421]], "sites_fractional": [["Ga", 0.9968, 0.4961, 0.6335], ["Ga", 0.1656, 0.8279, 0.6316], ["Ga", 0.0002, 0.9999, 0.6307], ["Ga", 0.1654, 0.3291, 0.632], ["Ga", 0.3302, 0.6645, 0.6313], ["Ga", 0.3317, 0.1635, 0.6324], ["Ga", 0.4991, 0.4965, 0.6308], ["Ga", 0.6645, 0.8312, 0.6314], ["Ga", 0.4985, 0.9978, 0.6323], ["Ga", 0.6655, 0.3336, 0.628], ["Ga", 0.8316, 0.6648, 0.6306], ["Ga", 0.831, 0.1632, 0.6306], ["N", 0.1628, 0.6607, 0.6173], ["N", 0.3304, 0.9971, 0.6179], ["N", 0.1667, 0.1642, 0.617], ["N", 0.3317, 0.4978, 0.6176], ["N", 0.4978, 0.8296, 0.6171], ["N", 0.4956, 0.3293, 0.6164], ["N", 0.6641, 0.6647, 0.6169], ["N", 0.8321, 0.9971, 0.6172], ["N", 0.665, 0.1644, 0.6166], ["N", 0.8354, 0.5007, 0.6167], ["N", 0.0004, 0.8331, 0.6173], ["N", 0.9994, 0.3314, 0.618], ["Ga", 0.166, 0.6656, 0.5733], ["Ga", 0.333, 0.9997, 0.5736], ["Ga", 0.1671, 0.1666, 0.5732], ["Ga", 0.3331, 0.4998, 0.5734], ["Ga", 0.4996, 0.8328, 0.5733], ["Ga", 0.4987, 0.3327, 0.5726], ["Ga", 0.6663, 0.6665, 0.573], ["Ga", 0.8331, 0.9994, 0.573], ["Ga", 0.6663, 0.1656, 0.5728], ["Ga", 0.8347, 0.5007, 0.5728], ["Ga", 0.0005, 0.8336, 0.5732], ["Ga", 0.0003, 0.3337, 0.5736], ["N", 0.0, 0.5, 0.5588], ["N", 0.1667, 0.8333, 0.5588], ["N", 0.0, 0.0, 0.5588], ["N", 0.1667, 0.3333, 0.5588], ["N", 0.3333, 0.6667, 0.5588], ["N", 0.3333, 0.1667, 0.5588], ["N", 0.5, 0.5, 0.5588], ["N", 0.6667, 0.8333, 0.5588], ["N", 0.5, 0.0, 0.5588], ["N", 0.6667, 0.3333, 0.5588], ["N", 0.8333, 0.6667, 0.5588], ["N", 0.8333, 0.1667, 0.5588], ["Ga", 0.0, 0.5, 0.5147], ["Ga", 0.1667, 0.8333, 0.5147], ["Ga", 0.0, 0.0, 0.5147], ["Ga", 0.1667, 0.3333, 0.5147], ["Ga", 0.3333, 0.6667, 0.5147], ["Ga", 0.3333, 0.1667, 0.5147], ["Ga", 0.5, 0.5, 0.5147], ["Ga", 0.6667, 0.8333, 0.5147], ["Ga", 0.5, 0.0, 0.5147], ["Ga", 0.6667, 0.3333, 0.5147], ["Ga", 0.8333, 0.6667, 0.5147], ["Ga", 0.8333, 0.1667, 0.5147], ["N", 0.1667, 0.6667, 0.5003], ["N", 0.3333, 1.0, 0.5003], ["N", 0.1667, 0.1667, 0.5003], ["N", 0.3333, 0.5, 0.5003], ["N", 0.5, 0.8333, 0.5003], ["N", 0.5, 0.3333, 0.5003], ["N", 0.6667, 0.6667, 0.5003], ["N", 0.8333, 1.0, 0.5003], ["N", 0.6667, 0.1667, 0.5003], ["N", 0.8333, 0.5, 0.5003], ["N", 0.0, 0.8333, 0.5003], ["N", 1.0, 0.3333, 0.5003], ["Ga", 0.1667, 0.6667, 0.4562], ["Ga", 0.3333, 1.0, 0.4562], ["Ga", 0.1667, 0.1667, 0.4562], ["Ga", 0.3333, 0.5, 0.4562], ["Ga", 0.5, 0.8333, 0.4562], ["Ga", 0.5, 0.3333, 0.4562], ["Ga", 0.6667, 0.6667, 0.4562], ["Ga", 0.8333, 1.0, 0.4562], ["Ga", 0.6667, 0.1667, 0.4562], ["Ga", 0.8333, 0.5, 0.4562], ["Ga", 0.0, 0.8333, 0.4562], ["Ga", 1.0, 0.3333, 0.4562], ["N", 0.0, 0.5, 0.4418], ["N", 0.1667, 0.8333, 0.4418], ["N", 0.0, 0.0, 0.4418], ["N", 0.1667, 0.3333, 0.4418], ["N", 0.3333, 0.6667, 0.4418], ["N", 0.3333, 0.1667, 0.4418], ["N", 0.5, 0.5, 0.4418], ["N", 0.6667, 0.8333, 0.4418], ["N", 0.5, 0.0, 0.4418], ["N", 0.6667, 0.3333, 0.4418], ["N", 0.8333, 0.6667, 0.4418], ["N", 0.8333, 0.1667, 0.4418], ["Ga", 0.0, 0.5, 0.3978], ["Ga", 0.1667, 0.8333, 0.3978], ["Ga", 0.0, 0.0, 0.3978], ["Ga", 0.1667, 0.3333, 0.3978], ["Ga", 0.3333, 0.6667, 0.3978], ["Ga", 0.3333, 0.1667, 0.3978], ["Ga", 0.5, 0.5, 0.3978], ["Ga", 0.6667, 0.8333, 0.3978], ["Ga", 0.5, 0.0, 0.3978], ["Ga", 0.6667, 0.3333, 0.3978], ["Ga", 0.8333, 0.6667, 0.3978], ["Ga", 0.8333, 0.1667, 0.3978], ["N", 0.1667, 0.6667, 0.3834], ["N", 0.3333, 1.0, 0.3834], ["N", 0.1667, 0.1667, 0.3834], ["N", 0.3333, 0.5, 0.3834], ["N", 0.5, 0.8333, 0.3834], ["N", 0.5, 0.3333, 0.3834], ["N", 0.6667, 0.6667, 0.3834], ["N", 0.8333, 1.0, 0.3834], ["N", 0.6667, 0.1667, 0.3834], ["N", 0.8333, 0.5, 0.3834], ["N", 0.0, 0.8333, 0.3834], ["N", 1.0, 0.3333, 0.3834], ["H", 0.3333, 1.0, 0.3604], ["H", 0.1667, 0.1667, 0.3604], ["H", 0.3333, 0.5, 0.3604], ["H", 0.5, 0.8333, 0.3604], ["H", 0.6667, 0.6667, 0.3604], ["H", 0.6667, 0.1667, 0.3604], ["H", 0.8333, 0.5, 0.3604], ["H", 0.0, 0.8333, 0.3604], ["H", 1.0, 0.3333, 0.3604], ["Ga", 0.9985, 0.4963, 0.0006], ["Ga", 0.1668, 0.8315, 0.0017], ["Ga", 0.9964, 0.9979, 0.0032], ["Ga", 0.1684, 0.3286, 0.9975], ["Ga", 0.3324, 0.6606, 0.9998], ["Ga", 0.332, 0.1618, 0.0004], ["Ga", 0.4993, 0.4963, 0.9987], ["Ga", 0.6618, 0.8271, 0.0011], ["Ga", 0.4993, 0.9957, 0.0001], ["Ga", 0.6646, 0.3293, 0.9991], ["Ga", 0.8315, 0.6645, 0.9988], ["Ga", 0.8319, 0.1618, 0.0007], ["N", 0.1648, 0.6632, 0.0144], ["N", 0.3328, 0.9966, 0.0147], ["N", 0.1663, 0.162, 0.0151], ["N", 0.3319, 0.4936, 0.0144], ["N", 0.4967, 0.8288, 0.0152], ["N", 0.4996, 0.3298, 0.014], ["N", 0.6662, 0.6628, 0.0141], ["N", 0.8275, 0.9952, 0.0153], ["N", 0.6679, 0.1661, 0.0144], ["N", 0.8309, 0.4978, 0.0134], ["N", 0.9976, 0.8291, 0.0145], ["N", 0.0006, 0.3295, 0.0134], ["Ga", 0.167, 0.6662, 0.0585], ["Ga", 0.3338, 0.0001, 0.0587], ["Ga", 0.1675, 0.1672, 0.0587], ["Ga", 0.3331, 0.4988, 0.058], ["Ga", 0.4993, 0.8327, 0.0586], ["Ga", 0.5003, 0.3333, 0.0581], ["Ga", 0.6664, 0.6658, 0.0583], ["Ga", 0.832, 0.9995, 0.0591], ["Ga", 0.667, 0.167, 0.0583], ["Ga", 0.8328, 0.4997, 0.058], ["Ga", 0.9994, 0.8321, 0.0587], ["Ga", 0.0008, 0.3328, 0.058], ["N", 0.0, 0.5, 0.0729], ["N", 0.1667, 0.8333, 0.0729], ["N", 0.0, 0.0, 0.0729], ["N", 0.1667, 0.3333, 0.0729], ["N", 0.3333, 0.6667, 0.0729], ["N", 0.3333, 0.1667, 0.0729], ["N", 0.5, 0.5, 0.0729], ["N", 0.6667, 0.8333, 0.0729], ["N", 0.5, 0.0, 0.0729], ["N", 0.6667, 0.3333, 0.0729], ["N", 0.8333, 0.6667, 0.0729], ["N", 0.8333, 0.1667, 0.0729], ["Ga", 0.0, 0.5, 0.1169], ["Ga", 0.1667, 0.8333, 0.1169], ["Ga", 0.0, 0.0, 0.1169], ["Ga", 0.1667, 0.3333, 0.1169], ["Ga", 0.3333, 0.6667, 0.1169], ["Ga", 0.3333, 0.1667, 0.1169], ["Ga", 0.5, 0.5, 0.1169], ["Ga", 0.6667, 0.8333, 0.1169], ["Ga", 0.5, 0.0, 0.1169], ["Ga", 0.6667, 0.3333, 0.1169], ["Ga", 0.8333, 0.6667, 0.1169], ["Ga", 0.8333, 0.1667, 0.1169], ["N", 0.1667, 0.6667, 0.1313], ["N", 0.3333, 1.0, 0.1313], ["N", 0.1667, 0.1667, 0.1313], ["N", 0.3333, 0.5, 0.1313], ["N", 0.5, 0.8333, 0.1313], ["N", 0.5, 0.3333, 0.1313], ["N", 0.6667, 0.6667, 0.1313], ["N", 0.8333, 1.0, 0.1313], ["N", 0.6667, 0.1667, 0.1313], ["N", 0.8333, 0.5, 0.1313], ["N", 0.0, 0.8333, 0.1313], ["N", 1.0, 0.3333, 0.1313], ["Ga", 0.1667, 0.6667, 0.1754], ["Ga", 0.3333, 1.0, 0.1754], ["Ga", 0.1667, 0.1667, 0.1754], ["Ga", 0.3333, 0.5, 0.1754], ["Ga", 0.5, 0.8333, 0.1754], ["Ga", 0.5, 0.3333, 0.1754], ["Ga", 0.6667, 0.6667, 0.1754], ["Ga", 0.8333, 1.0, 0.1754], ["Ga", 0.6667, 0.1667, 0.1754], ["Ga", 0.8333, 0.5, 0.1754], ["Ga", 0.0, 0.8333, 0.1754], ["Ga", 1.0, 0.3333, 0.1754], ["N", 0.0, 0.5, 0.1898], ["N", 0.1667, 0.8333, 0.1898], ["N", 0.0, 0.0, 0.1898], ["N", 0.1667, 0.3333, 0.1898], ["N", 0.3333, 0.6667, 0.1898], ["N", 0.3333, 0.1667, 0.1898], ["N", 0.5, 0.5, 0.1898], ["N", 0.6667, 0.8333, 0.1898], ["N", 0.5, 0.0, 0.1898], ["N", 0.6667, 0.3333, 0.1898], ["N", 0.8333, 0.6667, 0.1898], ["N", 0.8333, 0.1667, 0.1898], ["Ga", 0.0, 0.5, 0.2339], ["Ga", 0.1667, 0.8333, 0.2339], ["Ga", 0.0, 0.0, 0.2339], ["Ga", 0.1667, 0.3333, 0.2339], ["Ga", 0.3333, 0.6667, 0.2339], ["Ga", 0.3333, 0.1667, 0.2339], ["Ga", 0.5, 0.5, 0.2339], ["Ga", 0.6667, 0.8333, 0.2339], ["Ga", 0.5, 0.0, 0.2339], ["Ga", 0.6667, 0.3333, 0.2339], ["Ga", 0.8333, 0.6667, 0.2339], ["Ga", 0.8333, 0.1667, 0.2339], ["N", 0.1667, 0.6667, 0.2483], ["N", 0.3333, 1.0, 0.2483], ["N", 0.1667, 0.1667, 0.2483], ["N", 0.3333, 0.5, 0.2483], ["N", 0.5, 0.8333, 0.2483], ["N", 0.5, 0.3333, 0.2483], ["N", 0.6667, 0.6667, 0.2483], ["N", 0.8333, 1.0, 0.2483], ["N", 0.6667, 0.1667, 0.2483], ["N", 0.8333, 0.5, 0.2483], ["N", 0.0, 0.8333, 0.2483], ["N", 1.0, 0.3333, 0.2483], ["H", 0.3333, 1.0, 0.2712], ["H", 0.1667, 0.1667, 0.2712], ["H", 0.3333, 0.5, 0.2712], ["H", 0.5, 0.8333, 0.2712], ["H", 0.6667, 0.6667, 0.2712], ["H", 0.6667, 0.1667, 0.2712], ["H", 0.8333, 0.5, 0.2712], ["H", 0.0, 0.8333, 0.2712], ["H", 1.0, 0.3333, 0.2712], ["Sc", 0.9974, 0.8386, 0.7584], ["O", 0.3147, 0.6547, 0.6738], ["N", 0.6287, 0.5237, 0.7867], ["Hf", 0.2976, 0.018, 0.8114], ["N", 0.1249, 0.0548, 0.8262], ["Sc", 0.4097, 0.6329, 0.8149], ["O", 0.8399, 0.6769, 0.9554], ["N", 0.325, 0.6491, 0.9577], ["Hf", 0.4819, 0.1382, 0.9319], ["O", 0.4988, 0.1457, 0.8383], ["O", 0.8033, 0.9942, 0.9025], ["O", 0.2305, 0.8769, 0.8464], ["Hf", 0.4786, 0.651, 0.9336], ["O", 0.9635, 0.6909, 0.8402], ["Hf", 0.1722, 0.1625, 0.7031], ["O", 0.0066, 0.1727, 0.7231], ["Hf", 0.6464, 0.3008, 0.8723], ["O", 0.678, 0.1642, 0.9059], ["Sc", 0.9752, 0.5874, 0.8768], ["O", 0.0255, 0.2394, 0.8492], ["Sc", 0.3672, 0.8193, 0.7686], ["N", 0.0393, 0.2297, 0.7909], ["O", 0.8555, 0.8403, 0.8511], ["O", 0.6662, 0.3473, 0.6694], ["O", 0.1363, 0.7898, 0.6727], ["N", 0.5187, 0.0152, 0.9586], ["O", 0.1817, 0.6365, 0.8941], ["Hf", 0.0765, 0.6544, 0.8077], ["O", 0.5027, 0.4916, 0.6729], ["O", 0.6404, 0.8171, 0.9587], ["O", 0.8116, 0.4481, 0.9014], ["O", 0.2699, 0.6862, 0.8026], ["O", 0.3153, 0.79, 0.7253], ["Sc", 0.3473, 0.3282, 0.9361], ["Hf", 0.7721, 0.6568, 0.8221], ["Hf", 0.8497, 0.1677, 0.8765], ["O", 0.903, 0.651, 0.7852], ["O", 0.17, 0.4918, 0.7246], ["O", 0.6738, 0.3341, 0.9558], ["Hf", 0.0071, 0.1458, 0.9331], ["O", 0.6678, 0.8386, 0.674], ["Sc", 0.4898, 0.8451, 0.6986], ["O", 0.3445, 0.4713, 0.9033], ["O", 0.3531, 0.2118, 0.7904], ["O", 0.6407, 0.4958, 0.7258], ["Hf", 0.0349, 0.3364, 0.7516], ["Sc", 0.4812, 0.515, 0.7559], ["N", 0.5116, 0.3309, 0.9026], ["Hf", 0.6623, 0.8227, 0.8719], ["Sc", 0.8514, 0.334, 0.9351], ["Sc", 0.3267, 0.4949, 0.6956], ["O", 0.9668, 0.9803, 0.9617], ["N", 0.8282, 0.8369, 0.7255], ["Hf", 0.55, 0.3352, 0.8089], ["Hf", 0.2326, 0.2852, 0.8152], ["O", 0.0685, 0.0219, 0.9067], ["N", 0.1649, 0.2846, 0.9565], ["Hf", 0.9342, 0.0366, 0.8163], ["Sc", 0.6773, 0.5071, 0.9315], ["O", 0.2981, 0.4706, 0.8454], ["Hf", 0.8241, 0.0043, 0.7018], ["Sc", 0.7956, 0.3012, 0.6931], ["O", 0.3491, 0.1639, 0.958], ["Sc", 0.7049, 0.8752, 0.7621], ["Sc", 0.6722, 0.6688, 0.6988], ["Hf", 0.5145, 0.3217, 0.6987], ["N", 0.9922, 0.3057, 0.9064], ["O", 0.7636, 0.0007, 0.8444], ["Sc", 0.7718, 0.4854, 0.759], ["O", 0.9963, 0.4988, 0.9581], ["O", 0.835, 0.1495, 0.9569], ["O", 0.3459, 0.3355, 0.723], ["N", 0.472, 0.0122, 0.7863], ["O", 0.1724, 0.8496, 0.7834], ["O", 0.8268, 0.6853, 0.6714], ["Hf", 0.0085, 0.8508, 0.9374], ["O", 0.596, 0.225, 0.7211], ["O", 0.1848, 0.3196, 0.6731], ["O", 0.9807, 0.4802, 0.676], ["O", 0.4989, 0.8533, 0.8442], ["O", 0.1527, 0.8257, 0.9586], ["O", 0.8237, 0.157, 0.6725], ["O", 0.8539, 0.3111, 0.7366], ["O", 0.4934, 0.6416, 0.7206], ["O", 0.0495, 0.5075, 0.8436], ["O", 0.4929, 0.9801, 0.6722], ["O", 0.0072, 0.0101, 0.6736], ["Sc", 0.1614, 0.4438, 0.8789], ["O", 0.1228, 0.9863, 0.7262], ["Hf", 0.6103, 0.045, 0.8227], ["Sc", 0.9465, 0.3306, 0.8181], ["N", 0.7668, 0.2407, 0.8448], ["O", 0.5834, 0.6562, 0.841], ["O", 0.7455, 0.0574, 0.7887], ["O", 0.3305, 0.4553, 0.7868], ["N", 0.6633, 0.9812, 0.7282], ["Sc", 0.0604, 0.9081, 0.8645], ["Hf", 0.6458, 0.9739, 0.9344], ["Hf", 0.4866, 0.473, 0.8711], ["O", 0.6881, 0.3076, 0.7836], ["O", 0.0042, 0.4714, 0.7832], ["O", 0.6358, 0.6427, 0.8993], ["O", 0.515, 0.7415, 0.7775], ["N", 0.5115, 0.499, 0.9559], ["N", 0.6779, 0.4672, 0.8463], ["Hf", 0.1377, 0.6482, 0.7029], ["O", 0.3359, 0.1748, 0.6752], ["N", 0.5182, 0.8181, 0.9033], ["Sc", 0.6474, 0.1359, 0.7551], ["O", 0.0114, 0.7583, 0.899], ["Sc", 0.3554, 0.8405, 0.8781], ["Sc", 0.9939, 0.8286, 0.6945], ["Sc", 0.1699, 0.6603, 0.9405], ["O", 0.8611, 0.8698, 0.7888], ["O", 0.3727, 0.9936, 0.9017], ["O", 0.0028, 0.6884, 0.7267], ["O", 0.4, 0.3163, 0.8417]]}, "structure_after_r2scan": {"lattice_angstrom": [[9.567, 5.524, 0.0], [-9.567, 5.524, 0.0], [0.0, 0.0, 44.421]], "sites_fractional": [["Ga", 0.9978, 0.4993, 0.6335], ["Ga", 0.1664, 0.8311, 0.6316], ["Ga", 0.0014, 0.003, 0.6309], ["Ga", 0.1664, 0.3318, 0.632], ["Ga", 0.3311, 0.6677, 0.6312], ["Ga", 0.3331, 0.1665, 0.6327], ["Ga", 0.5002, 0.4998, 0.6308], ["Ga", 0.6658, 0.8348, 0.6315], ["Ga", 0.4996, 0.0008, 0.6324], ["Ga", 0.666, 0.3362, 0.6283], ["Ga", 0.8326, 0.668, 0.6309], ["Ga", 0.832, 0.1669, 0.6308], ["N", 0.1635, 0.6638, 0.6173], ["N", 0.3315, 0.0, 0.618], ["N", 0.1682, 0.1671, 0.6171], ["N", 0.3327, 0.5006, 0.6176], ["N", 0.499, 0.8326, 0.6171], ["N", 0.4964, 0.3321, 0.6165], ["N", 0.6653, 0.668, 0.6169], ["N", 0.8334, 0.0006, 0.6173], ["N", 0.6661, 0.1676, 0.6167], ["N", 0.8358, 0.5033, 0.6167], ["N", 0.0013, 0.8359, 0.6173], ["N", 0.0006, 0.3344, 0.6179], ["Ga", 0.1659, 0.6659, 0.5734], ["Ga", 0.3331, 0.0002, 0.5738], ["Ga", 0.1673, 0.1669, 0.5733], ["Ga", 0.3332, 0.5001, 0.5735], ["Ga", 0.4998, 0.8332, 0.5734], ["Ga", 0.4987, 0.3328, 0.5728], ["Ga", 0.6664, 0.6669, 0.5731], ["Ga", 0.8333, 0.9999, 0.5732], ["Ga", 0.6663, 0.166, 0.573], ["Ga", 0.8348, 0.5011, 0.573], ["Ga", 0.0005, 0.8338, 0.5733], ["Ga", 0.0005, 0.334, 0.5737], ["N", 0.0, 0.5, 0.5588], ["N", 0.1667, 0.8333, 0.5588], ["N", 0.0, 0.0, 0.5588], ["N", 0.1667, 0.3333, 0.5588], ["N", 0.3333, 0.6667, 0.5588], ["N", 0.3333, 0.1667, 0.5588], ["N", 0.5, 0.5, 0.5588], ["N", 0.6667, 0.8333, 0.5588], ["N", 0.5, 0.0, 0.5588], ["N", 0.6667, 0.3333, 0.5588], ["N", 0.8333, 0.6667, 0.5588], ["N", 0.8333, 0.1667, 0.5588], ["Ga", 0.0, 0.5, 0.5147], ["Ga", 0.1667, 0.8333, 0.5147], ["Ga", 0.0, 0.0, 0.5147], ["Ga", 0.1667, 0.3333, 0.5147], ["Ga", 0.3333, 0.6667, 0.5147], ["Ga", 0.3333, 0.1667, 0.5147], ["Ga", 0.5, 0.5, 0.5147], ["Ga", 0.6667, 0.8333, 0.5147], ["Ga", 0.5, 0.0, 0.5147], ["Ga", 0.6667, 0.3333, 0.5147], ["Ga", 0.8333, 0.6667, 0.5147], ["Ga", 0.8333, 0.1667, 0.5147], ["N", 0.1667, 0.6667, 0.5003], ["N", 0.3333, 1.0, 0.5003], ["N", 0.1667, 0.1667, 0.5003], ["N", 0.3333, 0.5, 0.5003], ["N", 0.5, 0.8333, 0.5003], ["N", 0.5, 0.3333, 0.5003], ["N", 0.6667, 0.6667, 0.5003], ["N", 0.8333, 1.0, 0.5003], ["N", 0.6667, 0.1667, 0.5003], ["N", 0.8333, 0.5, 0.5003], ["N", 0.0, 0.8333, 0.5003], ["N", 1.0, 0.3333, 0.5003], ["Ga", 0.1667, 0.6667, 0.4562], ["Ga", 0.3333, 1.0, 0.4562], ["Ga", 0.1667, 0.1667, 0.4562], ["Ga", 0.3333, 0.5, 0.4562], ["Ga", 0.5, 0.8333, 0.4562], ["Ga", 0.5, 0.3333, 0.4562], ["Ga", 0.6667, 0.6667, 0.4562], ["Ga", 0.8333, 1.0, 0.4562], ["Ga", 0.6667, 0.1667, 0.4562], ["Ga", 0.8333, 0.5, 0.4562], ["Ga", 0.0, 0.8333, 0.4562], ["Ga", 1.0, 0.3333, 0.4562], ["N", 0.0, 0.5, 0.4418], ["N", 0.1667, 0.8333, 0.4418], ["N", 0.0, 0.0, 0.4418], ["N", 0.1667, 0.3333, 0.4418], ["N", 0.3333, 0.6667, 0.4418], ["N", 0.3333, 0.1667, 0.4418], ["N", 0.5, 0.5, 0.4418], ["N", 0.6667, 0.8333, 0.4418], ["N", 0.5, 0.0, 0.4418], ["N", 0.6667, 0.3333, 0.4418], ["N", 0.8333, 0.6667, 0.4418], ["N", 0.8333, 0.1667, 0.4418], ["Ga", 0.0, 0.5, 0.3978], ["Ga", 0.1667, 0.8333, 0.3978], ["Ga", 0.0, 0.0, 0.3978], ["Ga", 0.1667, 0.3333, 0.3978], ["Ga", 0.3333, 0.6667, 0.3978], ["Ga", 0.3333, 0.1667, 0.3978], ["Ga", 0.5, 0.5, 0.3978], ["Ga", 0.6667, 0.8333, 0.3978], ["Ga", 0.5, 0.0, 0.3978], ["Ga", 0.6667, 0.3333, 0.3978], ["Ga", 0.8333, 0.6667, 0.3978], ["Ga", 0.8333, 0.1667, 0.3978], ["N", 0.1667, 0.6667, 0.3834], ["N", 0.3333, 1.0, 0.3834], ["N", 0.1667, 0.1667, 0.3834], ["N", 0.3333, 0.5, 0.3834], ["N", 0.5, 0.8333, 0.3834], ["N", 0.5, 0.3333, 0.3834], ["N", 0.6667, 0.6667, 0.3834], ["N", 0.8333, 1.0, 0.3834], ["N", 0.6667, 0.1667, 0.3834], ["N", 0.8333, 0.5, 0.3834], ["N", 0.0, 0.8333, 0.3834], ["N", 1.0, 0.3333, 0.3834], ["H", 0.3333, 1.0, 0.3604], ["H", 0.1667, 0.1667, 0.3604], ["H", 0.3333, 0.5, 0.3604], ["H", 0.5, 0.8333, 0.3604], ["H", 0.6667, 0.6667, 0.3604], ["H", 0.6667, 0.1667, 0.3604], ["H", 0.8333, 0.5, 0.3604], ["H", 0.0, 0.8333, 0.3604], ["H", 1.0, 0.3333, 0.3604], ["Ga", 0.0005, 0.4999, 0.0006], ["Ga", 0.1687, 0.8348, 0.0018], ["Ga", 0.998, 0.0007, 0.0034], ["Ga", 0.1705, 0.3314, 0.9976], ["Ga", 0.3343, 0.664, 0.9996], ["Ga", 0.3342, 0.1655, 0.0002], ["Ga", 0.5015, 0.5, 0.9985], ["Ga", 0.6635, 0.8307, 0.0008], ["Ga", 0.502, 0.9999, 0.9998], ["Ga", 0.6667, 0.3329, 0.9988], ["Ga", 0.8337, 0.668, 0.9987], ["Ga", 0.8339, 0.1655, 0.0006], ["N", 0.1668, 0.6666, 0.0145], ["N", 0.3349, 0.0001, 0.0146], ["N", 0.1682, 0.1645, 0.0151], ["N", 0.3342, 0.4971, 0.0144], ["N", 0.4988, 0.8323, 0.0151], ["N", 0.5015, 0.333, 0.014], ["N", 0.6686, 0.6668, 0.0141], ["N", 0.8293, 0.9985, 0.0152], ["N", 0.6703, 0.17, 0.0145], ["N", 0.833, 0.5012, 0.0135], ["N", 0.9994, 0.832, 0.0146], ["N", 0.0025, 0.3328, 0.0135], ["Ga", 0.1672, 0.6665, 0.0584], ["Ga", 0.334, 0.0005, 0.0585], ["Ga", 0.1678, 0.1675, 0.0586], ["Ga", 0.3334, 0.4992, 0.0578], ["Ga", 0.4994, 0.8331, 0.0584], ["Ga", 0.5005, 0.3337, 0.0579], ["Ga", 0.6667, 0.6663, 0.0581], ["Ga", 0.8319, 0.9997, 0.059], ["Ga", 0.6672, 0.1675, 0.0582], ["Ga", 0.8328, 0.5, 0.0579], ["Ga", 0.9994, 0.8323, 0.0587], ["Ga", 0.001, 0.3331, 0.0579], ["N", 0.0, 0.5, 0.0729], ["N", 0.1667, 0.8333, 0.0729], ["N", 0.0, 0.0, 0.0729], ["N", 0.1667, 0.3333, 0.0729], ["N", 0.3333, 0.6667, 0.0729], ["N", 0.3333, 0.1667, 0.0729], ["N", 0.5, 0.5, 0.0729], ["N", 0.6667, 0.8333, 0.0729], ["N", 0.5, 0.0, 0.0729], ["N", 0.6667, 0.3333, 0.0729], ["N", 0.8333, 0.6667, 0.0729], ["N", 0.8333, 0.1667, 0.0729], ["Ga", 0.0, 0.5, 0.1169], ["Ga", 0.1667, 0.8333, 0.1169], ["Ga", 0.0, 0.0, 0.1169], ["Ga", 0.1667, 0.3333, 0.1169], ["Ga", 0.3333, 0.6667, 0.1169], ["Ga", 0.3333, 0.1667, 0.1169], ["Ga", 0.5, 0.5, 0.1169], ["Ga", 0.6667, 0.8333, 0.1169], ["Ga", 0.5, 0.0, 0.1169], ["Ga", 0.6667, 0.3333, 0.1169], ["Ga", 0.8333, 0.6667, 0.1169], ["Ga", 0.8333, 0.1667, 0.1169], ["N", 0.1667, 0.6667, 0.1313], ["N", 0.3333, 1.0, 0.1313], ["N", 0.1667, 0.1667, 0.1313], ["N", 0.3333, 0.5, 0.1313], ["N", 0.5, 0.8333, 0.1313], ["N", 0.5, 0.3333, 0.1313], ["N", 0.6667, 0.6667, 0.1313], ["N", 0.8333, 1.0, 0.1313], ["N", 0.6667, 0.1667, 0.1313], ["N", 0.8333, 0.5, 0.1313], ["N", 0.0, 0.8333, 0.1313], ["N", 1.0, 0.3333, 0.1313], ["Ga", 0.1667, 0.6667, 0.1754], ["Ga", 0.3333, 1.0, 0.1754], ["Ga", 0.1667, 0.1667, 0.1754], ["Ga", 0.3333, 0.5, 0.1754], ["Ga", 0.5, 0.8333, 0.1754], ["Ga", 0.5, 0.3333, 0.1754], ["Ga", 0.6667, 0.6667, 0.1754], ["Ga", 0.8333, 1.0, 0.1754], ["Ga", 0.6667, 0.1667, 0.1754], ["Ga", 0.8333, 0.5, 0.1754], ["Ga", 0.0, 0.8333, 0.1754], ["Ga", 1.0, 0.3333, 0.1754], ["N", 0.0, 0.5, 0.1898], ["N", 0.1667, 0.8333, 0.1898], ["N", 0.0, 0.0, 0.1898], ["N", 0.1667, 0.3333, 0.1898], ["N", 0.3333, 0.6667, 0.1898], ["N", 0.3333, 0.1667, 0.1898], ["N", 0.5, 0.5, 0.1898], ["N", 0.6667, 0.8333, 0.1898], ["N", 0.5, 0.0, 0.1898], ["N", 0.6667, 0.3333, 0.1898], ["N", 0.8333, 0.6667, 0.1898], ["N", 0.8333, 0.1667, 0.1898], ["Ga", 0.0, 0.5, 0.2339], ["Ga", 0.1667, 0.8333, 0.2339], ["Ga", 0.0, 0.0, 0.2339], ["Ga", 0.1667, 0.3333, 0.2339], ["Ga", 0.3333, 0.6667, 0.2339], ["Ga", 0.3333, 0.1667, 0.2339], ["Ga", 0.5, 0.5, 0.2339], ["Ga", 0.6667, 0.8333, 0.2339], ["Ga", 0.5, 0.0, 0.2339], ["Ga", 0.6667, 0.3333, 0.2339], ["Ga", 0.8333, 0.6667, 0.2339], ["Ga", 0.8333, 0.1667, 0.2339], ["N", 0.1667, 0.6667, 0.2483], ["N", 0.3333, 1.0, 0.2483], ["N", 0.1667, 0.1667, 0.2483], ["N", 0.3333, 0.5, 0.2483], ["N", 0.5, 0.8333, 0.2483], ["N", 0.5, 0.3333, 0.2483], ["N", 0.6667, 0.6667, 0.2483], ["N", 0.8333, 1.0, 0.2483], ["N", 0.6667, 0.1667, 0.2483], ["N", 0.8333, 0.5, 0.2483], ["N", 0.0, 0.8333, 0.2483], ["N", 1.0, 0.3333, 0.2483], ["H", 0.3333, 1.0, 0.2712], ["H", 0.1667, 0.1667, 0.2712], ["H", 0.3333, 0.5, 0.2712], ["H", 0.5, 0.8333, 0.2712], ["H", 0.6667, 0.6667, 0.2712], ["H", 0.6667, 0.1667, 0.2712], ["H", 0.8333, 0.5, 0.2712], ["H", 0.0, 0.8333, 0.2712], ["H", 1.0, 0.3333, 0.2712], ["Sc", 0.9986, 0.845, 0.7584], ["O", 0.3166, 0.6607, 0.6735], ["N", 0.631, 0.5294, 0.7865], ["Hf", 0.2999, 0.0261, 0.8115], ["N", 0.1282, 0.0626, 0.8263], ["Sc", 0.4132, 0.6424, 0.815], ["O", 0.844, 0.6823, 0.9556], ["N", 0.3266, 0.6557, 0.9576], ["Hf", 0.4863, 0.1462, 0.9316], ["O", 0.5035, 0.1536, 0.8382], ["O", 0.8076, 0.0001, 0.9028], ["O", 0.2355, 0.8877, 0.8466], ["Hf", 0.4794, 0.6575, 0.9332], ["O", 0.9687, 0.7, 0.8399], ["Hf", 0.1753, 0.1686, 0.7031], ["O", 0.0101, 0.179, 0.723], ["Hf", 0.6494, 0.3074, 0.8718], ["O", 0.6847, 0.1723, 0.9062], ["Sc", 0.9792, 0.595, 0.876], ["O", 0.0284, 0.2464, 0.8489], ["Sc", 0.3697, 0.8269, 0.7683], ["N", 0.0428, 0.2365, 0.7907], ["O", 0.8594, 0.8453, 0.8523], ["O", 0.6666, 0.3518, 0.6695], ["O", 0.1393, 0.7973, 0.6727], ["N", 0.5235, 0.0233, 0.9586], ["O", 0.1864, 0.6432, 0.8937], ["Hf", 0.0792, 0.6607, 0.8071], ["O", 0.5051, 0.4988, 0.6728], ["O", 0.6415, 0.8237, 0.9587], ["O", 0.8162, 0.4563, 0.9012], ["O", 0.2743, 0.6964, 0.8028], ["O", 0.3178, 0.7965, 0.725], ["Sc", 0.3506, 0.3353, 0.9356], ["Hf", 0.7766, 0.6651, 0.822], ["Hf", 0.8547, 0.1735, 0.8764], ["O", 0.9055, 0.6566, 0.7849], ["O", 0.1739, 0.4999, 0.7242], ["O", 0.6784, 0.3417, 0.956], ["Hf", 0.0105, 0.1507, 0.9334], ["O", 0.6716, 0.8465, 0.6739], ["Sc", 0.4924, 0.8503, 0.6986], ["O", 0.3484, 0.4785, 0.903], ["O", 0.3567, 0.2203, 0.7904], ["O", 0.6424, 0.5066, 0.7256], ["Hf", 0.04, 0.3443, 0.7513], ["Sc", 0.4845, 0.5281, 0.7559], ["N", 0.5154, 0.3384, 0.9027], ["Hf", 0.6675, 0.8291, 0.8718], ["Sc", 0.8549, 0.3414, 0.9346], ["Sc", 0.3281, 0.5012, 0.6954], ["O", 0.9699, 0.9846, 0.962], ["N", 0.831, 0.8444, 0.7256], ["Hf", 0.5537, 0.3414, 0.8084], ["Hf", 0.2376, 0.2946, 0.8147], ["O", 0.074, 0.0295, 0.9072], ["N", 0.1686, 0.29, 0.9567], ["Hf", 0.9381, 0.0455, 0.8161], ["Sc", 0.6815, 0.5151, 0.9307], ["O", 0.303, 0.4789, 0.845], ["Hf", 0.8277, 0.0132, 0.7017], ["Sc", 0.8003, 0.3113, 0.6933], ["O", 0.3546, 0.1715, 0.9581], ["Sc", 0.709, 0.8834, 0.762], ["Sc", 0.6746, 0.6767, 0.6985], ["Hf", 0.5171, 0.3307, 0.6989], ["N", 0.9968, 0.3127, 0.9065], ["O", 0.7677, 0.0069, 0.8442], ["Sc", 0.771, 0.4922, 0.7586], ["O", 0.0, 0.5047, 0.9584], ["O", 0.8396, 0.1559, 0.9571], ["O", 0.3474, 0.3436, 0.7229], ["N", 0.4759, 0.0199, 0.7862], ["O", 0.1751, 0.8575, 0.7835], ["O", 0.8292, 0.6917, 0.6715], ["Hf", 0.0119, 0.8561, 0.9373], ["O", 0.6018, 0.241, 0.7224], ["O", 0.1864, 0.3252, 0.673], ["O", 0.9826, 0.4872, 0.6758], ["O", 0.503, 0.8603, 0.844], ["O", 0.1538, 0.8297, 0.959], ["O", 0.827, 0.166, 0.6726], ["O", 0.8585, 0.3176, 0.7365], ["O", 0.4955, 0.6523, 0.7197], ["O", 0.0535, 0.5152, 0.8432], ["O", 0.4965, 0.9868, 0.6723], ["O", 0.0106, 0.016, 0.6736], ["Sc", 0.1647, 0.451, 0.8783], ["O", 0.1254, 0.9932, 0.7263], ["Hf", 0.6148, 0.0525, 0.8226], ["Sc", 0.9489, 0.3381, 0.8175], ["N", 0.7715, 0.2473, 0.8452], ["O", 0.5875, 0.6635, 0.8406], ["O", 0.7486, 0.0648, 0.7885], ["O", 0.3324, 0.4643, 0.7863], ["N", 0.6669, 0.9889, 0.7281], ["Sc", 0.0651, 0.9162, 0.8646], ["Hf", 0.6494, 0.9811, 0.9339], ["Hf", 0.4904, 0.4804, 0.8706], ["O", 0.696, 0.3168, 0.7841], ["O", 0.0117, 0.4792, 0.7827], ["O", 0.6399, 0.6494, 0.8993], ["O", 0.5182, 0.7457, 0.777], ["N", 0.5144, 0.5059, 0.9558], ["N", 0.6818, 0.4744, 0.8461], ["Hf", 0.1411, 0.656, 0.7028], ["O", 0.3392, 0.1816, 0.6752], ["N", 0.5223, 0.8249, 0.9033], ["Sc", 0.6509, 0.1441, 0.7553], ["O", 0.0194, 0.7648, 0.8994], ["Sc", 0.3592, 0.8476, 0.8777], ["Sc", 0.9966, 0.835, 0.6946], ["Sc", 0.1712, 0.6657, 0.9398], ["O", 0.8628, 0.8751, 0.7893], ["O", 0.3765, 0.9996, 0.902], ["O", 0.0056, 0.6949, 0.7265], ["O", 0.4036, 0.3234, 0.8416]]}, "definitions": "The barrier for holes is the channel's valence edge less the insulator's, and that for electrons is the insulator's conduction edge less the channel's. By our own rule, the glass's valence edge passes over one filled level for every 20 anions, which in oxides usually puts it 0.2 to 0.7 eV under the highest, and with nitrogen can put it further. Its conduction edge passes over up to as many empty levels that are spread over fewer than ten atoms.", "run_times": ["r²SCAN and HSE06 on the channel's crystal (4 atoms): 11 s on 16 vCPUs (Intel Xeon).", "melt, quench and vibrations of the glass with PET-MAD, 6 runs (104 atoms): 1,824 to 4,767 s each on 4 vCPUs (AMD EPYC).", "r²SCAN relaxation of the glass in the DFT code, 6 runs (104 atoms): 201 to 849 s each on 16 vCPUs (AMD EPYC, Intel Xeon).", "levels of the glass in the DFT code, once with HSE06 and twice with dielectric-dependent PBE0, 6 runs (104 atoms): 426 to 971 s each on 16 vCPUs (AMD EPYC, Intel Xeon).", "melt and quench of the insulator on the channel with PET-MAD, 10 runs (285 atoms): 771 to 1,840 s each on 16 vCPUs (AMD EPYC, Intel Xeon).", "r²SCAN relaxation of the stack in the DFT code, 10 runs (375 atoms): 482 to 1,210 s each on 16 vCPUs (AMD EPYC, Intel Xeon)."]}